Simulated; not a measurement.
{"formula": "Mg2ScO2(PO4)", "space_group": "C2/c", "property": "orbital make-up of the electronic states", "method": {"name": "r²SCAN, with Löwdin's projections of the states", "program": "our DFT code", "known_error": "In our tests on 61 crystals, our DFT code and VASP agreed within 0.05 eV on a centre and 1 point on a share nine times in ten, but another choice of orbitals often changes a share by 10 to 60% of itself, and typically moves a centre by 0.1 eV, or by 0.3 for an early metal's d and 0.7 for a metal's p."}, "notes": ["Our DFT code projects the states on free atoms' orbitals, made orthogonal by Löwdin's method, and our own script averages over energy, so counts and shares are approximate.", "A shell's centre is the mean energy of the middle 80% of its filled states, over all its element's atoms, and its marks are the means around their 10% and 90% points. Its count includes its share of the bonds, so a formally empty shell has one too.", "What a shell has below the lowest energy that is counted, as in the 2s bands of N, O and F, is left out, so its count can be short.", "Energies are from the valence-band top, and states are counted down to −12 eV. A shell may have gaps between its marks, so its centre is a mean and needn't be a level. Weight in a distant band can pull a mark far out, and the centre too.", "The shares of the highest filled and the lowest empty state are means over any states that are degenerate with them. Those within 0.3 eV can differ, since a flatter band nearby can outweigh that state.", "The rest of the states lies in shells that aren't named, such as most elements' outer s, or in no orbital, as between the atoms. Most metals' empty p shells aren't projected on, so their neighbours' counts and shares take in part of that weight.", "The d shell of Sc is wide enough to take in part of the neighbours' states, so its weight in the filled states can be too high.", "The remaining notes are on the crystal's structure and ground state.", "The gap in r²SCAN is typically 20 to 30% too narrow, by our tests."], "structure": {"cell": {"a": 11.115, "b": 6.501, "c": 6.567, "beta": 105.45}, "sites": [["Mg", "8f", 0.2238, 0.0874, 0.1314], ["Sc", "4e", 0, 0.7736, 0.25], ["P", "4e", 0, 0.3295, 0.25], ["O", "8f", 0.0374, 0.1907, 0.0884], ["O", "8f", 0.1055, 0.4752, 0.3603], ["O", "8f", 0.1808, 0.1346, 0.8105]], "relaxed_in": "r²SCAN", "starting_structure": "a calculated one from the Alexandria database"}, "values": {"filled_shells": {"Sc 3d": {"electrons_per_atom": 1.2, "centre_eV": -2.27, "lower_mark_eV": -5.6, "upper_mark_eV": -0.6}, "P 3p": {"electrons_per_atom": 1.0, "centre_eV": -5.44, "lower_mark_eV": -5.9, "upper_mark_eV": -3.2}, "O 2p": {"electrons_per_atom": 5.2, "centre_eV": -2.25, "lower_mark_eV": -5.8, "upper_mark_eV": -0.3}}, "shares_within_0.3_eV_of_the_valence_band_top_percent": {"O 2p": 95, "Sc 3d": 2, "the rest": 3}, "shares_within_0.3_eV_of_the_conduction_band_bottom_percent": {"Sc 3d": 89, "O 2p": 5, "P 3p": 1, "the rest": 5}, "shares_of_the_highest_filled_state_percent": {"O 2p": 96, "Sc 3d": 2, "the rest": 2}, "shares_of_the_lowest_empty_state_percent": {"Sc 3d": 93, "O 2p": 5, "the rest": 2}}, "ground_state": {"method": "r²SCAN", "program": "our DFT code", "energy_above_hull_meV_per_atom": 81, "magnetic_order": "none"}, "run_times": {"this_property": ["Our DFT code, r²SCAN single point with density of states (20 atoms, 100 k-points, 900-point k-mesh for the density of states): 28 s on 16 vCPUs (AMD EPYC)."]}}